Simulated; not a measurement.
{"formula": "MgFe(SeO4)2", "space_group": "I-4m2", "property": "lattice thermal conductivity", "of": {"temperature_K": 600}, "method": {"name": "the phonons' Boltzmann equation with three-phonon, four-phonon and isotope scattering but none by spins, and wave-like tunnelling between branches, on forces from r²SCAN+U", "program": "The DFT code, phono3py 4.13 and FourPhonon 1.3, with our own scripts for the force constants", "known_error": "In our tests near 300 K, some in PBEsol, crystals that were too anharmonic for this method or had imaginary modes came out at 0.3 to 4 times the measured value."}, "notes": ["The crystal is taken as perfectly ordered, and any mixing of its elements on one kind of site, as in a solid solution, would usually lower the conductivity, and greatly if their masses differ widely.", "An element's sites are numbered in the order in which the structure lists them.", "Wavevectors q are in the reciprocal axes of the conventional cell.", "The remaining notes are on the crystal's structure and ground state.", "In our tests on oxides, the gap in r²SCAN with a U missed measured ones by 0.5 eV on average, and was about as often too wide as too narrow.", "r²SCAN+U can choose the wrong magnetic order, or give one to a crystal that really has none."], "caution": "Some of these results are doubtful; see the notes after them.", "structure": {"cell": {"a": 6.816, "c": 6.03}, "sites": [["Mg", "2a", 0, 0, 0], ["Fe", "2c", 0, 0.5, 0.25], ["Se", "2b", 0, 0, 0.5], ["Se", "2d", 0, 0.5, 0.75], ["O", "8i", 0.1837, 0, 0.677], ["O", "8i", 0.3149, 0, 0.0749]], "relaxed_in": "r²SCAN+U (U = 2.5 eV on Fe)", "starting_structure": "a calculated one from the Alexandria database"}, "values": {"conductivity_W_per_m_K": null}, "ground_state": {"method": "r²SCAN+U", "program": "dft", "energy_above_hull_meV_per_atom": 132, "magnetic_order": "antiferromagnetic"}, "notes_on_the_results": {"notes": ["The conductivity isn't settled, since at 600 K the calculated widths of its phonons are on average 17.9% of their frequencies, counting none as over 100%, and we trust this perturbation theory only up to 8%. Without four-phonon scattering, whose calculated rates are unsure once they are so high, the mean width would be 11.6%. The fitted force constants give no imaginary phonon.", "The solution itself came to 1.23 W/(m K), as a mean over directions. That and the figures below may be far off, and count as no values. In our tests, crystals that were too anharmonic mostly came out at 0.4 to 0.9 times their measured conductivities, but CuI at 4 times. The force constants were fitted to the forces in 58 randomly displaced supercells, with Born charges found by perturbation theory with PBEsol+U, on the crystal as relaxed in that, with a U of 3.5 eV on Fe.", "By direction, the solution came to 1.19 W/(m K) in the plane of a and b, and 1.32 along c.", "The forces are those of the antiferromagnetic state that was calculated, at 0 K. Its spins or orbitals then have less symmetry than the crystal, so the fit averages the force constants over their domains, and misses the harmonic forces by 1.4%. Heat that the spins carry is left out, and so is their scattering of phonons. That scattering would lower the lattice's part, above all where the spins are disordered. In our test at 300 K, MnF₂, MnO and MnTe, and NiO and Fe₂O₃ with a U, came out at 0.7 to 1.4 times their measured conductivities, but Cr₂O₃ at 3.4 times.", "The heat capacity is 3.22 MJ/(m³ K). In displacements as large as classical thermal motion's, the cubic forces are 22% of the harmonic ones. The strongest bonds set that figure, which says little of a loosely held atom. Over all the modes, most of which carry little heat, the phonons' widths are on average 17.9% of their frequencies, and would be 11.6% without four-phonon scattering. Four-phonon collisions make 32% of the scattering of those that carry the heat.", "Half of the heat is carried by phonons below 92 cm⁻¹, and nine tenths below 357, in a spectrum that reaches 962 and whose widest gap runs from 509 to 833. Half is carried by free paths of over 0.80 nm, in modes that hold 3.0% of the heat capacity. Half is carried by phonons that are faster than 2.4 km/s, and half by those that live longer than 0.32 ps. These medians follow whichever modes still carry the heat, so more scattering can raise them.", "By frequency, in steps of 100 cm⁻¹ from zero, the shares of the heat are 54, 25, 8, 5, 2, 0, 0, 0 and 4%, with 3% above 900. By branch, counted from the lowest at each wavevector, the first 6 carry 22, 18, 12, 5, 4 and 4%, and the other 30 together 34%.", "These are the 8 modes with the largest shares of the heat on this mesh of 686 wavevectors, each with its number of equivalent wavevectors, its frequency, speed and lifetime, and their joint share: branch 1 at q = (1/7, 0, 0), ×4, 15 cm⁻¹, 2.1 km/s, 15 ps, 4.3%; branch 3 at q = (1/7, 0, 0), ×4, 39 cm⁻¹, 5.5 km/s, 1.2 ps, 2.3%; branch 3 at q = (1/7, 1/7, 0), ×4, 48 cm⁻¹, 4.7 km/s, 1.9 ps, 2.3%; branch 2 at q = (1/7, 0, 1/7), ×8, 35 cm⁻¹, 3.3 km/s, 1.4 ps, 1.8%; branch 2 at q = (1/7, 0, 0), ×4, 22 cm⁻¹, 3.4 km/s, 2.5 ps, 1.8%; branch 3 at q = (0, 0, 1/7), ×2, 60 cm⁻¹, 7.4 km/s, 0.82 ps, 1.7%; branch 3 at q = (1/7, 0, 1/7), ×8, 67 cm⁻¹, 6.0 km/s, 0.33 ps, 1.4%; branch 1 at q = (2/7, 1/7, 0), ×8, 45 cm⁻¹, 3.7 km/s, 1.1 ps, 1.4%. The modes nearest Γ also stand for the longer waves that the mesh misses, so their shares, and those of the lowest frequencies, depend on the mesh. The four-phonon rates are sampled at random, so the lifetime and share of a mode that is scattered mostly that way can be far off.", "It would be 25% higher without four-phonon scattering, the same with one isotope of each element, and the same by relaxation times, which treat every collision as resisting the flow. Tunnelling between modes gives 62% of it, or 0.76 W/(m K), which is left out of the shares of the heat above. Our own correction for the longest sound waves, which phono3py's mesh samples poorly, gives 3% of the conductivity. In grains of 100 nm, whose walls scatter every phonon, it is 1.22 W/(m K), or 99% as much. That includes 0.76 W/(m K) of tunnelling, which was calculated again with the walls' scattering added to the modes' widths. Of the heat in those grains, tunnelling aside, half is carried below 93 cm⁻¹ and nine tenths below 358, and the lowest three branches carry 50%. With tunnelling, the conductivity within such a grain is 1.17 W/(m K) along a, 1.17 along b and 1.31 along c. Tunnelling isn't calculated again for the mean values without four-phonon scattering and with one isotope of each element, but is held at 0.76 W/(m K).", "By the fitted force constants, the lowest optical mode at Γ is 64 cm⁻¹, moving the atoms mostly perpendicular to c, with 100% of its kinetic energy on O (57% on O1 and 43% on O2); and the lowest mode of the waves that double the cell, at q = (1/2, 0, 1/2), is 65 cm⁻¹, moving the atoms mostly perpendicular to c, with 48% of its kinetic energy on Se (27% on Se1 and 21% on Se2) and 41% on O (22% on O1 and 18% on O2). A mode can be low because its atoms are heavy, so these shares needn't show which atom is held most loosely.", "At 600 K its phonons are strongly damped. Heat then also shifts their frequencies, which is left out, and can change the value by a third or more.", "A separate calculation of its harmonic spectrum, by frozen waves, found no imaginary mode at its own wavevectors."]}, "run_times": {"this_property": ["Drawing of randomly displaced supercells: 3 s on 4 vCPUs (AMD EPYC).", "r²SCAN+U single point, 62 runs (spin-polarised): from 26 s (72 atoms, 2×2×2 k-mesh) to 7.0 min (120 atoms, 12 k-points) on 16 vCPUs, summing to 1.8 h.", "PBEsol+U single point, 4 runs (24 atoms, spin-polarised): from 16 s (18 k-points, light settings) to 36 s (32 k-points) on 4 vCPUs (Intel Xeon), summing to 1.7 min.", "PBEsol+U single point (24 atoms, 144 k-points, spin-polarised): 15 s on 16 vCPUs (AMD EPYC).", "PBEsol+U search for the lowest filling of the orbitals, 2 runs (24 atoms, 16 k-points, spin-polarised, light settings): 18 to 84 s each on 4 vCPUs (Intel Xeon).", "PBEsol+U relaxation (24 atoms, 32 k-points, spin-polarised, 6 steps): 18 s on 16 vCPUs (Intel Xeon).", "PBEsol+U single point with band energies, 2 runs (24 atoms, 144 k-points, spin-polarised): 21 s (bands at 18 k-points) and 25 s (bands at 57 k-points) on 16 vCPUs.", "PBEsol+U DFPT permittivity and Born charges with their ground state (24 atoms, 48 k-points, further k-points of its own for the field's response, spin-polarised): 57 s on 16 vCPUs (AMD EPYC).", "phono3py and FourPhonon, phonon Boltzmann transport with three-phonon scattering and randomly sampled four-phonon processes, after a fit of force constants to given forces (12 atoms, 686 three-phonon q-points): 3.1 min on 16 vCPUs (AMD EPYC).", "Together these used 30 vCPU-hours."]}}